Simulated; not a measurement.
{"formula": "C3H10Cl2N2O4", "space_group": "P-1", "property": "band gap under pressure", "method": {"name": "r²SCAN+rVV10, from cells of slightly less and more volume with the shape and atoms relaxed, at 0 K", "program": "dft", "known_error": "In our tests of r²SCAN on nine mostly stiff crystals without moments, the gap's dE/d ln V was on average 1.0 eV from the measured one and its dE/dP 7 meV per GPa, though a soft crystal's error per GPa can be many times that."}, "notes": ["Its molecules, chains or layers are only weakly bound to one another, so the modulus, and any slope per GPa, is rough.", "The remaining notes are on the crystal's structure and ground state.", "In a crystal of molecules, the gap in r²SCAN+rVV10 was typically 35 to 45% narrower than by G₀W₀ in our tests."], "structure": {"cell": {"a": 5.922, "b": 7.376, "c": 9.241, "alpha": 93.21, "beta": 101.47, "gamma": 91.25}, "sites": [["C", "2i", 0.1418, 0.1159, 0.3108], ["C", "2i", 0.1462, 0.7522, 0.8843], ["C", "2i", 0.1989, 0.741, 0.6307], ["H", "2i", -0.0056, 0.5375, 0.2958], ["H", "2i", 0.0432, -0.0121, 0.2881], ["H", "2i", 0.1079, 0.7302, 0.5165], ["H", "2i", 0.2225, 0.1372, 0.4269], ["H", "2i", 0.2203, 0.4471, 0.2446], ["H", "2i", 0.2403, 0.8824, 0.9029], ["H", "2i", 0.2691, 0.1212, 0.2411], ["H", "2i", 0.2606, 0.6388, 0.9036], ["H", "2i", 0.2948, 0.8699, 0.6576], ["H", "2i", 0.3116, 0.6272, 0.6537], ["O", "2i", 0.2082, 0.2495, 0.6816], ["O", "2i", 0.4121, 0.7793, 0.3601], ["O", "2i", 0.4858, 0.1042, 0.8529], ["O", "2i", 0.484, 0.5776, 0.1662], ["N", "2i", 0.0206, 0.7334, 0.7249], ["N", "2i", 0.109, 0.4358, 0.3154], ["Cl", "2i", 0.0489, 0.2543, 0.9944], ["Cl", "2i", 0.4515, 0.2488, 0.7518]], "relaxed_in": "r²SCAN+rVV10", "starting_structure": "a measured one from the Crystallography Open Database"}, "values": {"gap_slope_with_pressure_meV_per_GPa": 60.3, "gap_slope_with_log_volume_eV": -1.02, "least_direct_gap_slope_with_log_volume_eV": -1.08, "hydrostatic_bulk_modulus_GPa": 16.9}, "ground_state": {"method": "r²SCAN+rVV10", "program": "dft", "energy_above_hull_meV_per_atom": 654, "band_gap_eV": 6.18, "magnetic_order": "none"}, "notes_on_the_results": {"notes": ["With 2% less and more volume (steps of 0.02 in ln V), and the shape and atoms relaxed, the pressure changes by +0.36 and −0.31 GPa, which is a bulk modulus of 16.9 GPa. Each 1% of volume changes a by 0.31%, b by 0.30% and c by 0.39%, and the angles too.", "The r²SCAN+rVV10 gap changes by +20 meV when squeezed and by −21 meV when stretched, so dE/d ln V is −1.02 eV and dE/dP is 60.3 meV per GPa.", "The least direct gap changes by +20 meV when squeezed and by −23 meV when stretched, so its dE/d ln V is −1.08 eV and its dE/dP is 63.8 meV per GPa."]}, "run_times": {"this_property": ["r²SCAN+rVV10 relaxation in a fixed cell, 11 runs (42 atoms, 96 k-points): from 19 s (1 step) to 89 s (7 steps) on 16 vCPUs, summing to 9.7 min.", "r²SCAN+rVV10 single point with band energies, 3 runs (42 atoms, 24 k-points, bands at 79 k-points): 13 to 16 s each on 16 vCPUs (Intel Xeon), summing to 44 s.", "Together these used 2.8 vCPU-hours."]}}